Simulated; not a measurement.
{"formula": "LiSrMgSn2", "space_group": "I-4m2", "property": "optical response and colour of a metal", "method": {"name": "r²SCAN", "program": "dft", "known_error": "In our tests on 21 metals, its reflectance near 633 nm missed the measured one by 4 percentage points in the median, but by 19 to 28 in copper, TiN and AuAl₂, and in an earlier test by 38 in VN."}, "notes": ["The spectrum is that of independent particles, without local fields or spin–orbit coupling. The free electrons' damping isn't calculated, but taken as 0.1 eV. The transitions between bands are smeared by 0.1 eV, and their lifetimes, which would smooth peaks and dips, are left out.", "A reflectance is a flat surface's at normal incidence, and the colour is that of its mirror reflection in daylight. They and ε are means over polarisations. The film is free-standing and has that mean ε, and the sunlight is AM1.5G. The sphere is far smaller than the wavelength, and a value for a range is a mean over photon energy. The dip is the lowest clear local minimum from 390 to 750 nm, and its place is only rough.", "The lowest plasmon is taken as the first energy at which ε₁ rises through zero with an ε₂ under 2, or under 5 if that zero is sharp. The strongest peak of energy loss can lie far higher. Over 8 eV ε₁ often grazes zero, so the plasmon can be many eV wide, and another zero could have counted. Its energy hasn't been tested against measurement."], "values": {"unscreened_plasma_energy_of_free_electrons_eV": 3.81, "least_unscreened_plasma_energy_over_polarisations_eV": 3.2, "polarisation_of_plasmon_and_onset": "across c", "lowest_plasmon_eV": 11.83, "interband_onset_eV": null, "reflectance_percent": {"450 nm": 41, "550 nm": 52, "633 nm": 48, "650 nm": 47}, "permittivity_at_633_nm": {"ε1": 4.4, "ε2": 20}, "dip_in_reflectance": {"wavelength_nm": 420, "reflectance_percent": 40}, "interband_ε2": {"0.5 eV": 7.9, "0.75 eV": 4.4, "1 eV": 4.3, "1.25 eV": 7.9, "1.5 eV": 12, "2 eV": 19, "3 eV": 12, "5 eV": 6.5}, "colour_CIELAB": {"L*": 76, "a*": -6, "b*": 9, "C*": 11}, "sunlight_absorbed_by_an_opaque_piece_percent": 53, "daylight_through_a_10_nm_film_percent": 27, "width_of_hyperbolic_range_eV": 0.25, "absorption_of_a_small_sphere_in_water_um2_per_um3": {"400 to 700 nm": 16, "700 to 1350 nm": 8.4}, "mean_interband_ε2_from_800_to_2500_nm": 6.8}, "structure": {"cell": {"a": 4.669, "c": 12.394}, "sites": [["Li", "2a", 0, 0, 0], ["Sr", "2c", 0, 0.5, 0.25], ["Mg", "2b", 0, 0, 0.5], ["Sn", "4f", 0, 0.5, 0.6363]], "relaxed_in": "r²SCAN", "starting_structure": "a calculated one from the Alexandria database"}, "ground_state": {"method": "r²SCAN", "program": "dft", "energy_above_hull_meV_per_atom": 0, "magnetic_order": "none"}, "notes_on_the_results": {"notes": ["The free electrons' plasma energy is 3.81 eV (4.1 across c and 3.2 along c). The plasmon is given for light polarised across c, where the crystal conducts best. That polarisation's ε₁ first rises through zero at 1.14 eV, but with an ε₂ of 3.9 that is too damped to count as a plasmon. With such a loss a zero counts only if its width is under a fifth of its energy, and this one's width is 0.24 eV, which depends on the assumed damping. The lowest zero that is sharp, or has little loss, is the plasmon at 11.83 eV.", "Up to 8 eV, the mean ε₂ of the transitions between bands has a local peak of 20 at 1.9 eV. For light polarised across c, the ε₂ of the transitions between bands is already over 1 at 0.3 eV, the lowest energy that is looked at, so no onset is given. A clear window, in which it stays under 1 just above the plasmon, is looked for only where the plasmon lies under 5 eV.", "At 633 nm, by axis, ε is 8.4 + 12i across c and −3.6 + 35i along c. Depending on the polarisation, it reflects 40% across c and 64% along c, a contrast of 24 points.", "Between 0.5 and 5 eV, a small sphere of it in water absorbs with its most prominent peak at 1.05 eV, where its cross-section for each volume is 19 μm² per μm³ and ε is −3.2 + 4.1i for the polarisation that absorbs most. By 5 eV that cross-section has risen further, to 88. The sphere's plasmon needs ε₁ near −3.5 and a small ε₂.", "From 0.77 eV to 1.02 eV the crystal is hyperbolic: ε₁ is negative for one polarisation and positive for another, and in both larger in size than ε₂. The loss matters least at 0.90 eV, where ε is −9.6 + 5.1i across c and 14 + 7.7i along c. Its lower end is set by the positive ε₁, and just beyond it ε is 7.8 + 8.4i along c. Its upper end is set by the negative ε₁, and just beyond it ε is −4.0 + 4.1i across c."]}, "run_times": {"this_property": ["r²SCAN single point with independent-particle optics (5 atoms, 512 k-points, 69 bands, k·p interpolation between the k-points): 72 s on 4 vCPUs (Intel Xeon)."]}}